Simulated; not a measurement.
{"formula": "RbAuF4", "space_group": "I4/mcm", "property": "electric field gradients and quadrupole couplings", "method": {"name": "r²SCAN", "program": "dft", "known_error": "These runs use's own PAW data, which differ from the ground state's."}, "notes": ["The gradients are for atoms at rest. Vzz is the tensor's principal value of largest size. A coupling is the size of eQVzz/h, for the isotope's tabulated quadrupole moment Q (Stone, IAEA, INDC(NDS)-0833, 2021).", "Spin–orbit coupling is left out, which can move the gradients at and beside Au. In our tests it moved some heavy elements' by next to nothing, and Bi's in Bi₂Se₃ by over half.", "The remaining notes are on the crystal's structure and ground state.", "In our tests on compounds of Rh, Ir, Pd, Pt or Au with oxygen or a halogen, the gap in r²SCAN was typically 30 to 50% narrower than HSE06's, which may itself be too wide.", "With spin–orbit coupling a gap in r²SCAN is usually too narrow, so it needn't be nearer the real one than the gap without."], "values": {"sites": {"Rb": {"Vzz_1e21_V_per_m2": -0.78, "asymmetry": 0.0, "isotope": "87Rb", "quadrupole_coupling_size_MHz": 2.52, "highest_NQR_line_MHz": 1.26}, "Au": {"Vzz_1e21_V_per_m2": -16.1, "asymmetry": 0.08, "Vzz_axis": "at right angles to c", "isotope": "197Au", "quadrupole_coupling_size_MHz": 212, "highest_NQR_line_MHz": 106}, "F": {"Vzz_1e21_V_per_m2": 22.5, "asymmetry": 0.04}}}, "structure": {"cell": {"a": 6.169, "c": 11.95}, "sites": [["Rb", "4a", 0, 0, 0.25], ["Au", "4d", 0, 0.5, 0], ["F", "16l", 0.1577, 0.6577, 0.1135]], "relaxed_in": "r²SCAN", "starting_structure": "a measured one from the Crystallography Open Database"}, "ground_state": {"method": "r²SCAN", "program": "dft", "energy_above_hull_meV_per_atom": 0, "magnetic_order": "none"}, "notes_on_the_results": {"notes": ["Among the atoms of Au, Vzz lies along 2 different directions.", "By Löwdin's projections in the DFT code, Au's d orbitals hold 8.81 electrons, and dxy + dx²−y² − (dxz + dyz)/2 − dz² is −0.90, with z along the axis of Vzz. These counts move charge from anions to cations, so they compare only between sites with like neighbours, and to about 0.03 electron. A positive imbalance makes Vzz more positive, but uneven p orbitals, which aren't counted, often outweigh it.", "The gradient at Au is less sure than the known error says. Those of linear gold(I) were 11 to 38% too small, and those of square-planar gold(III) up to 1.9 mm/s off, most of all where the measured one is near zero."]}, "run_times": {"this_property": ["r²SCAN single point with electric field gradients (12 atoms, 200 k-points): 14 s on 4 vCPUs (Intel Xeon).", "r²SCAN single point (12 atoms, 200 k-points): 15 s on 4 vCPUs (AMD EPYC).", "Together these used 1.9 vCPU-minutes."]}}